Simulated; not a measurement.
{"formula": "CrFeSi", "space_group": "Cmmm", "property": "magnetic ground state among collinear orders", "method": {"name": "r²SCAN", "program": "dft", "known_error": "On metals of V to Ni other than oxides and halides in our tests, it told rightly whether a magnet has a net moment or is an antiferromagnet in 82 of 96, made strong magnets' net moments 14% too large on average, and gave moments to 13 of 22 that have no magnetic order. Its competing phases and elements may have used any of our builds. Put on one zero, their energies agreed within 0.13 meV per atom in nine of ten, but about one magnetic run in fifty ended in another state."}, "notes": ["The moments are spins alone, and a site's is that within a sphere whose radius is about 0.4 of its atom's shortest bond.", "A label such as Cr1 counts that element's sites, in the structure's order.", "r²SCAN puts the magnetic metals Cr, Fe and Co too low in energy beside many of their compounds, so one that has been made can seem unstable, most of all where that element is among its competing phases.", "Plain r²SCAN's moments in the antiferromagnetic metals that we tested were about right where the measured ones are large, but 1 to 2 μB too high where those are about 2 μB or less. Plain r²SCAN also gives moments, small or large, to many metals that have no magnetic order."], "caution": "Some of these results are doubtful; see the notes after them.", "structure": {"cell": {"a": 3.822, "b": 12.009, "c": 2.88}, "sites": [["Cr", "2a", 0, 0, 0], ["Cr", "2c", 0.5, 0, 0.5], ["Fe", "4i", 0, 0.3294, 0], ["Si", "4j", 0, 0.169, 0.5]], "relaxed_in": "r²SCAN", "starting_structure": "a calculated one from the Alexandria database"}, "values": {"magnetic_order": "antiferromagnetic", "kind_of_order_is_decided_in_this_method": true, "net_moment_μB_per_formula_unit": 0.0, "site_moments_μB": {"Cr1": [1.87, -1.87], "Cr2": [1.54, -1.54], "Fe": [0.9, -0.9]}, "list_of_orders": [{"order": "the ground state's order (spins opposed in all of the Cr1–Cr2 pairs at 2.39 Å and all of the Fe–Fe pairs at 2.70 Å)", "energy_meV_per_magnetic_atom": -12.1}, {"order": "spins opposed in all of the Cr1–Cr2 pairs at 2.39 Å and none of the Fe–Fe pairs at 2.70 Å (0.2 μB on Fe)", "energy_meV_per_magnetic_atom": 0}, {"order": "spins opposed in all of the Fe–Fe pairs at 2.70 Å (0.2 μB on only half of the Cr and 0.4 μB on Fe)", "energy_meV_per_magnetic_atom": 60}]}, "ground_state": {"method": "r²SCAN", "program": "dft", "energy_above_hull_meV_per_atom": 106}, "notes_on_the_results": {"notes": ["By their coarse meshes of k-points, the list's energies can be several meV off.", "Spins are opposed in all of the Cr1–Cr2 pairs at 2.39 Å and in none of the Cr2–Fe pairs at 2.50 Å. The spins form alternating (100) layers, 1.9 Å apart.", "This is the lowest state found from 29 collinear starts. The list's distances and energies, per Cr or Fe atom, are from rougher runs with fewer k-points, on one structure close to the final one. With the two compared states relaxed and with the full k-points, this state lies 42 meV per Cr or Fe atom below the state without moments."]}}